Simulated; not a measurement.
{"formula": "KHoCr2O8", "space_group": "P-3m1", "property": "effective masses", "method": {"name": "r²SCAN without spin–orbit coupling or phonons, as the bare bands' conductivity masses, averaged over each edge's carriers at 300 K", "program": "Our DFT code and BoltzTraP2 26.3.1"}, "notes": ["A carrier's mass is the harmonic mean over directions.", "The distance to the next band is the least at one k-point, among the states within 0.1 eV of the edge.", "Real 4f levels, which are left out, can lie within the gap, and then take the place of a band edge.", "The remaining notes are on the crystal's structure and ground state.", "Ho is calculated as trivalent, with its 4f electrons held in the core, so their moment and levels are left out. Its PAW file is pslibrary's, regenerated with an added f projector that was set by agreement with VASP.", "The gap in r²SCAN is usually too narrow, but the 4f levels that are left out, above all Pr's and Tb's, can really lie inside a wide gap, and make the real one narrower still."], "caution": "Some of these results are doubtful; see the notes after them.", "structure": {"cell": {"a": 5.685, "c": 7.428}, "sites": [["K", "1a", 0, 0, 0], ["Ho", "1b", 0, 0, 0.5], ["Cr", "2d", "1/3", "2/3", 0.2377], ["O", "2d", "1/3", "2/3", 0.0234], ["O", "6i", 0.1747, 0.8253, 0.311]], "relaxed_in": "r²SCAN", "starting_structure": "a calculated one from the Alexandria database"}, "values": {"electron_mass_mₑ": 2.5, "electron_masses_by_direction_mₑ": {"in the ab plane": 1.8, "along c": 12}, "electron_density_of_states_mass_mₑ": 4.4, "effective_density_of_conduction_states_at_300_K_per_cm3": 2.3e+20, "conduction_bottom_at": "Γ", "distance_to_the_next_conduction_band_eV": 0.0, "hole_mass_mₑ": 3.2, "hole_masses_by_direction_mₑ": {"in the ab plane": 2.2, "along c": 33}, "hole_density_of_states_mass_mₑ": 5.2, "effective_density_of_valence_states_at_300_K_per_cm3": 3e+20, "valence_top_at": "Γ", "distance_to_the_next_valence_band_eV": 0.05}, "ground_state": {"method": "r²SCAN", "program": "our DFT code", "energy_above_hull_meV_per_atom": 0, "magnetic_order_without_4f_moments": "none"}, "notes_on_the_results": {"notes": ["Two bands meet at the conduction bottom, to within 5 meV."], "on_the_method": {"known_error": "We have no test on bands as narrow as its holes', whose masses depend strongly on the functional, and whose real carriers often hop as small polarons."}}, "run_times": {"this_property": ["Our DFT code, r²SCAN single point with band energies, 2 runs (12 atoms, 48 k-points): 10 s (bands at 1 k-point) and 14 s (bands at 38 k-points) on 4 vCPUs (Intel Xeon).", "Our DFT code, r²SCAN single point with band energies, 4 runs (12 atoms, 48 k-points): from 9 s (bands at 189 k-points) to 28 s (bands at 320 k-points) on 16 vCPUs (Intel Xeon), summing to 64 s.", "BoltzTraP2, band interpolation and Boltzmann transport (12 atoms, 10 bands, 414 irreducible k-points): 8 s on 4 vCPUs (Intel Xeon).", "Together these used 19 vCPU-minutes."]}}